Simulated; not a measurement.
{"formula": "Ag5PuBr12", "space_group": "C2/m", "property": "a calculation that gave no result", "of": {"calculation": "a fit to the energies of spin orders", "settings": {"transition": "Néel"}}, "method": {"name": "a fit to the energies of spin orders, for the crystal as relaxed in r²SCAN+rVV10", "program": "The DFT code for the ground state"}, "notes": ["The remaining notes are on the crystal's structure and ground state.", "A partly filled 5f shell has several states in r²SCAN, and a calculation can end in one that is up to 0.1 eV per atom above the lowest, with another gap and another ranking of the magnetic orders.", "r²SCAN puts the filled 5f levels of plutonium too high and the empty ones too low, so the real gap may be much wider than r²SCAN's, as it was by 1.5 to 2 eV in our tests of three dioxides.", "r²SCAN+rVV10 can choose the wrong magnetic order, or give one to a crystal that really has none."], "caution": "The crystal's structure or ground state is in some doubt; see the notes after the results.", "structure": {"cell": {"a": 6.688, "b": 12.122, "c": 12.561, "beta": 97.3}, "sites": [["Ag", "2a", 0, 0, 0], ["Ag", "4g", 0, 0.3332, 0], ["Ag", "4h", 0, 0.1621, 0.5], ["Pu", "2d", 0, 0.5, 0.5], ["Br", "4i", 0.1391, 0, 0.3634], ["Br", "4i", 0.2788, 0, 0.877], ["Br", "8j", 0.129, 0.3365, 0.3686], ["Br", "8j", 0.222, 0.1672, 0.1238]], "relaxed_in": "r²SCAN+rVV10", "starting_structure": "a calculated one from the Alexandria database"}, "ground_state": {"method": "r²SCAN+rVV10", "program": "dft", "energy_above_hull_meV_per_atom": 29, "magnetic_order": "antiferromagnetic"}, "notes_on_the_results": {"notes": ["The calculation in r²SCAN+rVV10 gave no ordering temperature. The couplings were to be fitted to the energies of collinear orders. 13 runs were made, in cells of up to 36 atoms, of which 7 are left out, for moments that changed their sizes or directions. The k-meshes have 20 to 40 points. That leaves too few to fix the couplings, so there are no values. Spins that turn over or change size with their order don't follow a Heisenberg model.", "The remaining notes are on the crystal's structure and ground state.", "The ground state's moments on plutonium are the spins alone, without the orbital moments that spin–orbit coupling brings. The real moments on plutonium, and their order, may be quite different, or they may vanish.", "The ground state's band edges weren't searched for again with spin–orbit coupling, so its gap with that may be too wide."]}, "run_times": {"this_calculation": ["r²SCAN+rVV10 single point, 13 runs (spin-polarised): from 61 s (18 atoms, 40 k-points) to 26 min (36 atoms, 24 k-points) on 16 vCPUs, summing to 1.8 h."]}}